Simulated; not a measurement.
{"material": "ZnO with La on 8.33% of the cation sites and compensating vacancies on 4.17% of the cation sites, stress-free", "wanted": "its permittivity, stiffness and piezoelectric constants", "series": ["ZnO with 4 X on cation sites and 2 cation vacancies, in a cell of 48 formula units, stress-free: the element X changes", "ZnO with 2n La on cation sites and n cation vacancies, in a cell of 48 formula units, stress-free: the number n changes"], "method": "Plane-wave PAW DFT in our DFT code, at 0 K, in a neutral periodic cell of 48 formula units, Zn42La4O48, with a smooth cutoff centred at 570 eV (510 in HSE06). Structures were searched with the learned potential PET-MAD, and relaxed on the forces of r²SCAN+rVV10. The cations are in one fixed quasi-random arrangement. Vacancies and guest anions are on the lowest sites that a search of the stress-free phase found. The cell's a and c are relaxed, and it keeps its hexagonal shape. Values in r²SCAN, PBEsol, LDA and HSE06 are each relaxed again in that functional, on its own lattice. Gaps are between the last filled and the first empty level on four k-points that include Γ, after a search for lower electronic states. Optical permittivities and Born charges are by perturbation theory, on k-points that our DFT code refines. The ions' harmonic response, the stiffness and the Berry phases are by finite differences on a shifted 2×2×2 k-mesh, and in HSE06 on those four points.", "definitions": "Permittivities are relative and at fixed strain, stiffnesses are at fixed field, and piezoelectric constants are the proper ones. All are those of one domain, with no part from moving walls, hopping defects or a change of phase. Axis 3 is c, from a cation to the anion that it bonds along c, and the tensors are averaged about it. d33f = e33/C33 and e31f = e31 − e33·C13/C33 are a clamped film's, kt² = e33²/(e33² + ε₀·ε33·C33), and the sound speed is the longitudinal one at open circuit. The effective polar frequency is that at which one vibration with all the Born charges' strength would give the ions' part of the permittivity. The shifts are means along axis 3, for a field or a strain along it, and linearity is tested only there. Coordinations are Hoppe's effective ones.", "known_errors": ["Mean errors of r²SCAN+rVV10 against measurements at room temperature, with marks that were set beforehand: undoped wurtzites' stiffness, 5% on 15 values (mark 10%); undoped wurtzites' piezoelectric constants, 17% on 6 values (mark 20%); undoped wurtzites' static permittivity, 8% on 5 values (mark 15%); d33 in wurtzite alloys other than AlScN, 57% on 4 values (mark 30%), which misses; their gain in d33, 37% on 6 changes with doping (mark 50%); wurtzites' optical permittivity, 12% on 11 values (mark 10%) and 37% on 5 changes with doping (mark 50%), which misses.", "For ZnO and its alloys alone, the sizes were off by these amounts: static permittivity +12 to +18% (2 values); constants e +9 to +43% (3 values); constants d +71 to +122% (2 values); stiffness −19 to +14% (5 values); optical permittivity +13 to +20% (7 values).", "Most alloys' measured values are films' or resonators', and laboratories differ by up to about half, so that error may not all be the method's. Strained films, GaN's piezoelectric constants and hosts other than AlN, GaN and ZnO weren't checked against measurements.", "Against denser k-meshes, in three alloys, the semilocal permittivities, stiffnesses and e33 moved by 0.2% at most, and the shears' e by under 2%.", "In 8 polar cells VASP, along our DFT code's patterns of shifts, differed on average by 12.6% in the ions' part of ε33, 1.2% in e33 and 0.3% in C33.", "In 12 nitride alloys, the standard deviation between two or three quasi-random arrangements was 0 to 8% in e33, 1 to 12% in d33f and 0 to 5% in ε33."], "phases": {"wurtzite": {"static_permittivity_33": {"r²SCAN+rVV10": 11.01, "r²SCAN": 11.1, "PBEsol": 11.98, "LDA": 11.31, "HSE06": 10.47}, "static_permittivity_11": {"r²SCAN+rVV10": 12.47, "r²SCAN": 12.21, "PBEsol": 12.76, "LDA": 12.34, "HSE06": 11.46}, "optical_permittivity_33": {"r²SCAN+rVV10": 4.37, "r²SCAN": 4.32, "PBEsol": 4.97, "LDA": 4.86, "HSE06": 3.83}, "optical_permittivity_11": {"r²SCAN+rVV10": 4.26, "r²SCAN": 4.21, "PBEsol": 4.84, "LDA": 4.73, "HSE06": 3.74}, "e33_C_per_m2": {"r²SCAN+rVV10": 1.34, "r²SCAN": 1.24, "PBEsol": 1.2, "LDA": 1.3, "HSE06": 1.1}, "e31_C_per_m2": {"r²SCAN+rVV10": -0.48, "r²SCAN": -0.45, "PBEsol": -0.44, "LDA": -0.48, "HSE06": -0.38}, "e15_C_per_m2": {"r²SCAN+rVV10": -0.28, "r²SCAN": -0.28, "PBEsol": -0.3, "LDA": -0.32, "HSE06": -0.2}, "d33_pm_per_V": {"r²SCAN+rVV10": 13.0, "r²SCAN": 11.5, "PBEsol": 11.3, "LDA": 11.7, "HSE06": 9.4}, "d31_pm_per_V": {"r²SCAN+rVV10": -6.1, "r²SCAN": -5.5, "PBEsol": -5.5, "LDA": -5.7, "HSE06": -4.4}, "d15_pm_per_V": {"r²SCAN+rVV10": -9.5, "r²SCAN": -8.8, "PBEsol": -9.9, "LDA": -10.2, "HSE06": -6.0}, "d33f_pm_per_V": {"r²SCAN+rVV10": 6.9, "r²SCAN": 6.28, "PBEsol": 6.15, "LDA": 6.16, "HSE06": 5.53}, "e31f_C_per_m2": {"r²SCAN+rVV10": -1.15, "r²SCAN": -1.04, "PBEsol": -1.01, "LDA": -1.12, "HSE06": -0.87}, "thickness_coupling_kt2_percent": {"r²SCAN+rVV10": 8.7, "r²SCAN": 7.3, "PBEsol": 6.5, "LDA": 7.4, "HSE06": 6.2}, "C33_GPa": {"r²SCAN+rVV10": 195, "r²SCAN": 197, "PBEsol": 194, "LDA": 210, "HSE06": 200}, "C11_GPa": {"r²SCAN+rVV10": 177, "r²SCAN": 177, "PBEsol": 171, "LDA": 185, "HSE06": 179}, "C12_GPa": {"r²SCAN+rVV10": 110, "r²SCAN": 106, "PBEsol": 102, "LDA": 114, "HSE06": 99}, "C13_GPa": {"r²SCAN+rVV10": 98, "r²SCAN": 95, "PBEsol": 92, "LDA": 104, "HSE06": 89}, "C44_GPa": {"r²SCAN+rVV10": 30, "r²SCAN": 31, "PBEsol": 30, "LDA": 31, "HSE06": 34}, "sound_speed_along_c_km_per_s": {"r²SCAN+rVV10": 6.04, "r²SCAN": 6.06, "PBEsol": 5.98, "LDA": 6.13, "HSE06": 6.1}, "gap_eV": {"r²SCAN+rVV10": 1.6, "r²SCAN": 1.63, "PBEsol": 1.12, "LDA": 1.21, "HSE06": 2.82}, "lattice_constants_A": {"r²SCAN+rVV10": [3.243, 5.29], "r²SCAN": [3.255, 5.308], "PBEsol": [3.246, 5.304], "LDA": [3.204, 5.242], "HSE06": [3.271, 5.318]}, "what_explains_them_in_r²SCAN+rVV10": {"c_over_a": 1.631, "mean_u": 0.3716, "least_and_most_buckling_of_a_column_A": [0.48, 1.03], "volume_per_cation_site_A3": 24.09, "density_g_per_cm3": 5.844, "by_element": {"Zn": {"coordination": 4.0, "bond_A": 1.97, "bader_charge_e": 1.28, "born_charge_11_33_e": [2.06, 2.13], "shift_against_O_pm_per_MV_per_cm": 0.37, "shift_against_O_pm_per_percent_of_strain": 1.23}, "La": {"coordination": 4.7, "bond_A": 2.36, "bader_charge_e": 2.1, "born_charge_11_33_e": [4.03, 4.16], "shift_against_O_pm_per_MV_per_cm": 0.61, "shift_against_O_pm_per_percent_of_strain": 2.51}, "O": {"coordination": 3.6, "bond_A": 1.979, "bader_charge_e": -1.29, "born_charge_11_33_e": [-2.14, -2.21]}}, "largest_shear_stress_that_the_held_shape_leaves_GPa": 1.2, "vacancies'_and_guest_anions'_sites": [{"what": "cation vacancy", "bonded_sites": ["O", "O", "O", "O"], "nearest_dopant_A": 3.2, "nearest_vacancy_A": 3.2}, {"what": "cation vacancy", "bonded_sites": ["O", "O", "O", "O"], "nearest_dopant_A": 3.2, "nearest_vacancy_A": 3.2}], "effective_polar_frequency_11_33_per_cm": [298, 343], "ions'_part_of_the_permittivity_33": {"linear": 6.64, "between fields of ±1 MV/cm": 6.65}, "with_the_ions_clamped": {"e33_C_per_m2": -0.68, "C33_GPa": 298}, "ions'_part_of_e33_C_per_m2": {"linear": 2.02, "between strains of ±0.5%": 2.02}}}}, "changes": {"from": "ZnO, stress-free", "the wurtzite phase's static permittivity along c": {"r²SCAN+rVV10": 1.49, "r²SCAN": 1.45, "PBEsol": 1.12, "LDA": 1.2, "HSE06": 1.43, "methods_agree_on_the_sign": "yes"}, "the wurtzite phase's e33, in C/m²": {"r²SCAN+rVV10": 0.01, "r²SCAN": -0.02, "PBEsol": -0.05, "LDA": -0.02, "HSE06": -0.06, "methods_agree_on_the_sign": "too close to tell"}, "the wurtzite phase's d33 with its plane clamped, in pm/V": {"r²SCAN+rVV10": 0.95, "r²SCAN": 0.57, "PBEsol": 0.4, "LDA": 0.65, "HSE06": 0.23, "methods_agree_on_the_sign": "yes"}, "the wurtzite phase's thickness coupling kt², in %": {"r²SCAN+rVV10": 0.1, "r²SCAN": -0.5, "PBEsol": -0.4, "LDA": -0.1, "HSE06": -0.9, "methods_agree_on_the_sign": "too close to tell"}, "the wurtzite phase's C33, in GPa": {"r²SCAN+rVV10": -28, "r²SCAN": -24, "PBEsol": -23, "LDA": -29, "HSE06": -19, "methods_agree_on_the_sign": "yes"}}, "r²SCAN+rVV10_structure_of_the_wurtzite_phase": {"cell_A": [[9.728, 0.0, 0.0], [0.0, 11.233, 0.0], [0.0, 0.0, 10.58]], "fractional_positions": {"Zn": "0.9950 0.0010 0.9991; 0.1464 0.2546 0.9927; 0.9915 0.1652 0.2484; 0.1598 0.4224 0.2388; 0.0150 0.0010 0.5005; 0.1205 0.2600 0.4951; 0.9755 0.1694 0.7459; 0.1615 0.4249 0.7545; 0.9914 0.5047 0.9994; 0.1644 0.7510 0.0035; 0.0012 0.6739 0.2489; 0.1692 0.9206 0.2566; 0.9989 0.5154 0.4938; 0.1811 0.7597 0.4972; 0.0043 0.6812 0.7532; 0.1578 0.9214 0.7525; 0.3245 0.0014 0.9998; 0.4831 0.2446 0.0171; 0.3080 0.1775 0.2379; 0.5047 0.4114 0.2256; 0.2945 0.1771 0.7597; 0.3360 0.4967 0.9845; 0.4912 0.7515 0.9905; 0.3210 0.6628 0.2536; 0.4958 0.9207 0.2407; 0.4952 0.7531 0.5139; 0.3277 0.6683 0.7495; 0.4980 0.9233 0.7601; 0.6629 0.0055 0.0001; 0.8253 0.2499 0.0053; 0.6582 0.1621 0.2573; 0.8360 0.4101 0.2469; 0.6936 0.9925 0.4994; 0.8085 0.2492 0.4908; 0.8595 0.4312 0.7430; 0.6628 0.4978 0.9768; 0.8294 0.7550 0.9917; 0.8383 0.9218 0.2466; 0.6895 0.5029 0.5160; 0.8509 0.7607 0.5186; 0.6630 0.6657 0.7444; 0.8167 0.9308 0.7503", "La": "0.3994 0.0660 0.5085; 0.3645 0.4278 0.5114; 0.6087 0.2828 0.7616; 0.6529 0.6572 0.2687", "O": "0.0047 0.0017 0.1859; 0.1439 0.2577 0.1764; 0.9751 0.1620 0.4337; 0.1436 0.4220 0.4237; 0.9915 0.0041 0.6875; 0.1374 0.2611 0.6837; 0.9856 0.1659 0.9329; 0.1574 0.4207 0.9395; 0.9917 0.5080 0.1854; 0.1652 0.7557 0.1903; 0.0063 0.6803 0.4359; 0.1865 0.9304 0.4421; 0.0086 0.5197 0.6802; 0.1672 0.7600 0.6851; 0.9971 0.6700 0.9391; 0.1601 0.9169 0.9408; 0.3307 0.0094 0.1895; 0.4903 0.2431 0.1970; 0.2947 0.2185 0.4138; 0.5479 0.4755 0.3910; 0.3251 0.0081 0.7113; 0.4298 0.2449 0.6427; 0.3184 0.1707 0.9422; 0.4989 0.4027 0.9391; 0.3324 0.4989 0.1803; 0.4751 0.7572 0.1771; 0.3402 0.6671 0.4385; 0.5302 0.9036 0.4238; 0.3247 0.5049 0.7033; 0.4949 0.7562 0.6991; 0.3259 0.6665 0.9381; 0.4948 0.9215 0.9453; 0.6681 0.9985 0.1870; 0.8235 0.2450 0.1902; 0.6495 0.1549 0.4408; 0.8397 0.4182 0.4332; 0.6513 0.0062 0.6805; 0.8305 0.2679 0.6755; 0.6537 0.1722 0.9493; 0.8341 0.4118 0.9271; 0.6772 0.4814 0.1598; 0.8399 0.7577 0.1804; 0.6800 0.6767 0.4850; 0.8534 0.9151 0.4332; 0.6732 0.4930 0.6968; 0.8323 0.7594 0.7030; 0.6616 0.6687 0.9368; 0.8267 0.9225 0.9373"}}, "run_times": ["one phase's search with PET-MAD, and its r²SCAN+rVV10 relaxations in our DFT code, 2 runs (94 atoms): 728 to 2,093 s each on 8 vCPUs (Intel Xeon).", "r²SCAN+rVV10 relaxations and responses to fields and strains, for 1 phase, in our DFT code (94 atoms): 4,180 s on 16 vCPUs (AMD EPYC).", "the phases relaxed again in r²SCAN, in our DFT code, with steps from PET-MAD (94 atoms): 182 s on 8 vCPUs (Intel Xeon).", "r²SCAN relaxations and responses to fields and strains, for 1 phase, in our DFT code (94 atoms): 2,901 s on 16 vCPUs (AMD EPYC).", "the phases relaxed again in PBEsol, in our DFT code, with steps from PET-MAD (94 atoms): 99 s on 8 vCPUs (Intel Xeon).", "PBEsol relaxations and responses to fields and strains, for 1 phase, in our DFT code (94 atoms): 3,258 s on 16 vCPUs (Intel Xeon).", "the phases relaxed again in LDA, in our DFT code, with steps from PET-MAD (94 atoms): 115 s on 8 vCPUs (Intel Xeon).", "LDA relaxations and responses to fields and strains, for 1 phase, in our DFT code (94 atoms): 3,779 s on 16 vCPUs (Intel Xeon).", "HSE06 relaxations and responses to fields and strains, for 1 phase, in our DFT code (94 atoms): 13,746 s on 16 vCPUs (Intel Xeon)."]}